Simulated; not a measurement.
{"formula": "MnThSe3", "space_group": "Cmcm", "property": "infrared spectrum", "method": {"name": "r²SCAN, from the harmonic vibrations at Γ and the Born charges, with those charges from Berry phases, and with the electronic permittivity in PBEsol+U (U = 3.9 eV on Mn)", "program": "dft", "known_error": "In our tests of r²SCAN on 200 measured infrared and Raman lines of 41 crystals, half of the frequencies were within 1.6% and nine in ten within 7%, soft ones worst, but no intensity was compared with a measurement; none of those tests was on a magnet."}, "notes": ["By symmetry, the optical modes are 4Ag + 3B1g + B2g + 4B3g, seen in Raman spectra alone; 5B1u + 5B2u + 3B3u, seen in infrared spectra alone; and 2Au, seen in neither.", "Only a few kinds of bond are examined in naming a mode's motion, so it may also stretch others.", "The magnetic order has less symmetry than the atoms, and the modes are averaged over its domains, so any splitting that it causes is left out.", "The lines are at their harmonic, transverse frequencies. Stability away from Γ wasn't calculated. Intensities are areas, averaged over directions and for a mole of the formula as it's written. A relative one has the largest as 100, and is null where symmetry forbids the line. Brackets give the direction of the field that is absorbed. Only the main shares of the kinetic energy are given.", "The values leave out spin–orbit coupling.", "The remaining notes are on the crystal's structure and ground state.", "A non-collinear magnetic order, of which none was calculated, may be lower.", "r²SCAN can choose the wrong magnetic order, or give one to a crystal that really has none."], "caution": "Some of these results are doubtful; see the notes after them.", "structure": {"cell": {"a": 4.056, "b": 12.742, "c": 9.34}, "sites": [["Mn", "4a", 0, 0, 0], ["Th", "4c", 0, 0.2502, 0.25], ["Se", "4c", 0, 0.9177, 0.25], ["Se", "8f", 0, 0.3566, 0.5586]], "relaxed_in": "r²SCAN", "starting_structure": "a measured one from the Crystallography Open Database"}, "values": {"infrared_active_lines": 13, "strongest_line_cm-1": 125, "its_intensity_km_per_mol": 496, "total_intensity_km_per_mol": 1657, "highest_polar_longitudinal_frequency_cm-1": 256, "lines": [{"frequency_cm-1": 53, "symmetry": "Au", "relative_intensity": null, "raman_active": false, "kinetic_energy": "Mn 90%", "motion": "stretches Mn–Se"}, {"frequency_cm-1": 54, "symmetry": "B3u (∥ a)", "relative_intensity": 14, "raman_active": false, "kinetic_energy": "Mn 83%", "motion": "stretches Mn–Se"}, {"frequency_cm-1": 61, "symmetry": "B1g", "relative_intensity": null, "raman_active": true, "kinetic_energy": "Th 79%, Se 21%"}, {"frequency_cm-1": 73, "symmetry": "Ag", "relative_intensity": null, "raman_active": true, "kinetic_energy": "Th 79%, Se 21%"}, {"frequency_cm-1": 79, "symmetry": "B1u (∥ c)", "relative_intensity": 10, "raman_active": false, "kinetic_energy": "Mn 37%, Se 32%, Th 31%"}, {"frequency_cm-1": 93, "symmetry": "B1u (∥ c)", "relative_intensity": 0, "raman_active": false, "kinetic_energy": "Se 88%"}, {"frequency_cm-1": 97, "symmetry": "B3g", "relative_intensity": null, "raman_active": true, "kinetic_energy": "Th 69%, Se 31%"}, {"frequency_cm-1": 112, "symmetry": "B2u (∥ b)", "relative_intensity": 61, "raman_active": false, "kinetic_energy": "Mn 56%, Se 40%", "motion": "stretches Mn–Se"}, {"frequency_cm-1": 114, "symmetry": "B3g", "relative_intensity": null, "raman_active": true, "kinetic_energy": "Se 87%"}, {"frequency_cm-1": 116, "symmetry": "B1u (∥ c)", "relative_intensity": 5, "raman_active": false, "kinetic_energy": "Mn 79%, Se 18%", "motion": "stretches Mn–Se"}, {"frequency_cm-1": 116, "symmetry": "Au", "relative_intensity": null, "raman_active": false, "kinetic_energy": "Se 90%", "motion": "stretches Mn–Se"}, {"frequency_cm-1": 122, "symmetry": "B1g", "relative_intensity": null, "raman_active": true, "kinetic_energy": "Se 95%"}, {"frequency_cm-1": 125, "symmetry": "B3u (∥ a)", "relative_intensity": 100, "raman_active": false, "kinetic_energy": "Se 54%, Th 45%"}, {"frequency_cm-1": 131, "symmetry": "B2u (∥ b)", "relative_intensity": 0, "raman_active": false, "kinetic_energy": "Se 45%, Mn 33%, Th 22%"}, {"frequency_cm-1": 135, "symmetry": "Ag", "relative_intensity": null, "raman_active": true, "kinetic_energy": "Se 94%"}, {"frequency_cm-1": 137, "symmetry": "B3u (∥ a)", "relative_intensity": 12, "raman_active": false, "kinetic_energy": "Se 94%"}, {"frequency_cm-1": 139, "symmetry": "B2g", "relative_intensity": null, "raman_active": true, "kinetic_energy": "Se 100%"}, {"frequency_cm-1": 141, "symmetry": "B1u (∥ c)", "relative_intensity": 63, "raman_active": false, "kinetic_energy": "Se 67%, Th 21%"}, {"frequency_cm-1": 145, "symmetry": "B3g", "relative_intensity": null, "raman_active": true, "kinetic_energy": "Se 89%"}, {"frequency_cm-1": 146, "symmetry": "B1g", "relative_intensity": null, "raman_active": true, "kinetic_energy": "Se 84%, Th 16%"}, {"frequency_cm-1": 165, "symmetry": "B2u (∥ b)", "relative_intensity": 30, "raman_active": false, "kinetic_energy": "Se 79%, Th 20%"}, {"frequency_cm-1": 165, "symmetry": "Ag", "relative_intensity": null, "raman_active": true, "kinetic_energy": "Se 90%"}, {"frequency_cm-1": 171, "symmetry": "B2u (∥ b)", "relative_intensity": 2, "raman_active": false, "kinetic_energy": "Se 67%, Mn 25%"}, {"frequency_cm-1": 180, "symmetry": "Ag", "relative_intensity": null, "raman_active": true, "kinetic_energy": "Se 95%"}, {"frequency_cm-1": 196, "symmetry": "B3g", "relative_intensity": null, "raman_active": true, "kinetic_energy": "Se 93%", "motion": "stretches Mn–Se"}, {"frequency_cm-1": 214, "symmetry": "B2u (∥ b)", "relative_intensity": 11, "raman_active": false, "kinetic_energy": "Mn 75%, Se 24%", "motion": "stretches Mn–Se"}, {"frequency_cm-1": 242, "symmetry": "B1u (∥ c)", "relative_intensity": 24, "raman_active": false, "kinetic_energy": "Mn 50%, Se 50%", "motion": "stretches Mn–Se"}]}, "ground_state": {"method": "r²SCAN", "program": "dft", "energy_above_hull_meV_per_atom": 6, "magnetic_order": "antiferromagnetic"}, "notes_on_the_results": {"notes": ["HSE06 gave no electronic permittivity. The response to a field didn't converge with the k-points of our usual mesh, and no finer one was run. So PBEsol stood in for HSE06, with a U of 3.9 eV on Mn. In our tests PBEsol+U's value was 8 to 34% above HSE06's in seven magnets, and 81% in one with a narrow gap, so it doesn't compare well with another crystal's in HSE06.", "The Born charges, as means over directions and each element's atoms, are 2.86 for Mn, 5.28 for Th and −2.71 for Se. A line's dipole needn't follow from the mean Born charges, since their principal values run from 2.33 to 3.42 for Mn and from −3.23 to −1.90 for Se.", "The remaining notes are on the crystal's structure and ground state.", "Without a U, the gap in r²SCAN of a compound with moments on an open d shell can be several times too narrow."]}, "run_times": {"this_property": ["r²SCAN finite-difference Γ-point phonons with their ground state (20 atoms, 48 k-points, spin-polarised): 14 min on 16 vCPUs (AMD EPYC).", "r²SCAN single point with Berry-phase polarisation, 18 runs (20 atoms, 120 k-points, spin-polarised): 4.3 to 22 min each on 4 vCPUs, summing to 2.7 h.", "HSE06 single point (20 atoms, 20 k-points, spin-polarised): 69 s on 16 vCPUs (AMD EPYC 9R45).", "HSE06 DFPT permittivity and Born charges with their ground state (20 atoms, 20 k-points, spin-polarised): 68 min on 32 vCPUs (AMD EPYC).", "PBEsol+U single point, 2 runs (20 atoms, spin-polarised): 36 s (20 k-points) and 49 s (80 k-points) on 4 vCPUs.", "PBEsol+U single point with band energies (20 atoms, 80 k-points, bands at 103 k-points, spin-polarised): 5 s on one H100 GPU.", "PBEsol+U single point with band energies, 2 runs (20 atoms, 80 k-points, spin-polarised): 63 s (bands at 10 k-points) and 81 s (bands at 31 k-points) on 4 vCPUs (AMD EPYC 9R45).", "PBEsol+U DFPT permittivity and Born charges with their ground state (20 atoms, 48 k-points, further k-points of its own for the field's response, spin-polarised): 4.7 min on 16 vCPUs (AMD EPYC).", "Together these used 53 vCPU-hours and 5 s of an H100."]}}